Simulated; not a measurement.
{"formula": "Ti2ZnIn", "space_group": "I4/mmm", "property": "optical response and colour of a metal", "method": {"name": "r²SCAN", "program": "dft", "known_error": "In our tests on 21 metals, its reflectance near 633 nm missed the measured one by 4 percentage points in the median, but by 19 to 28 in copper, TiN and AuAl₂, and in an earlier test by 38 in VN."}, "notes": ["The spectrum is that of independent particles, without local fields or spin–orbit coupling. The free electrons' damping isn't calculated, but taken as 0.1 eV. The transitions between bands are smeared by 0.1 eV, and their lifetimes, which would smooth peaks and dips, are left out.", "A reflectance is a flat surface's at normal incidence, and the colour is that of its mirror reflection in daylight. They and ε are means over polarisations. The film is free-standing and has that mean ε, and the sunlight is AM1.5G. The sphere is far smaller than the wavelength, and a value for a range is a mean over photon energy.", "These are the figures of the magnetic order that is given, and can change much with that order. The plasma energy and colour can be far off if the moments are false.", "The lowest plasmon is taken as the first energy at which ε₁ rises through zero with an ε₂ under 2, or under 5 if that zero is sharp. The strongest peak of energy loss can lie far higher. Over 8 eV ε₁ often grazes zero, so the plasmon can be many eV wide, and another zero could have counted. Its energy hasn't been tested against measurement.", "The remaining notes are on the crystal's structure and ground state.", "r²SCAN can give a metal moments that are too large, or that the real one lacks, and can choose the wrong order."], "values": {"unscreened_plasma_energy_of_free_electrons_eV": 3.67, "least_unscreened_plasma_energy_over_polarisations_eV": 2.08, "polarisation_of_plasmon_and_onset": "across c", "lowest_plasmon_eV": 14.18, "interband_onset_eV": null, "reflectance_percent": {"450 nm": 50, "550 nm": 51, "633 nm": 50, "650 nm": 51}, "permittivity_at_633_nm": {"ε1": 2.3, "ε2": 19}, "interband_ε2": {"0.5 eV": 22, "0.75 eV": 24, "1 eV": 28, "1.25 eV": 29, "1.5 eV": 24, "2 eV": 18, "3 eV": 15, "5 eV": 12}, "colour_CIELAB": {"L*": 76, "a*": -1, "b*": 1, "C*": 1}, "sunlight_absorbed_by_an_opaque_piece_percent": 46, "daylight_through_a_10_nm_film_percent": 25, "width_of_hyperbolic_range_eV": 0.0, "absorption_of_a_small_sphere_in_water_um2_per_um3": {"400 to 700 nm": 15, "700 to 1350 nm": 5.0}, "mean_interband_ε2_from_800_to_2500_nm": 26}, "structure": {"cell": {"a": 4.033, "c": 8.524}, "sites": [["Ti", "4d", 0, 0.5, 0.25], ["Zn", "2a", 0, 0, 0], ["In", "2b", 0, 0, 0.5]], "relaxed_in": "r²SCAN", "starting_structure": "a calculated one from the Alexandria database"}, "ground_state": {"method": "r²SCAN", "program": "dft", "energy_above_hull_meV_per_atom": 0, "magnetic_order": "antiferromagnetic"}, "notes_on_the_results": {"notes": ["The free electrons' plasma energy is 3.67 eV (4.2 across c and 2.1 along c). The plasmon is given for light polarised across c, where the crystal conducts best. That polarisation's ε₁ first rises through zero at 0.78 eV, but with an ε₂ of 24 that is too damped to count as a plasmon. The lowest zero that is sharp, or has little loss, is the plasmon at 14.18 eV. By axis, the lowest plasmons are: none under 8 eV (a zero at 0.78 eV is too damped) across c and 3.95 eV (a zero at 0.25 eV is too damped) along c.", "Up to 8 eV, the mean ε₂ of the transitions between bands has local peaks of 30 at 1.1 eV and 18 at 5.4 eV. For light polarised across c, the ε₂ of the transitions between bands is already over 1 at 0.3 eV, the lowest energy that is looked at, so no onset is given. A clear window, in which it stays under 1 just above the plasmon, is looked for only where the plasmon lies under 5 eV.", "At 633 nm, depending on the polarisation, it reflects 49% across c and 54% along c, a contrast of 5 points.", "Between 0.5 and 5 eV, a small sphere of it in water absorbs with its most prominent peak at 3.81 eV, where its cross-section for each volume is 52 μm² per μm³ and ε is −1.7 + 4.7i for the polarisation that absorbs most. The sphere's plasmon needs ε₁ near −3.5 and a small ε₂.", "From 2.06 eV to 3.08 eV, ε₁ is negative for one polarisation and positive for another, and that is the widest of several such stretches. But to count as hyperbolic it has to be larger in size than ε₂ in both, and no such range is 0.05 eV wide. Within that stretch it comes nearest at 2.64 eV, where ε is 3.5 + 17i across c and −3.8 + 13i along c."]}, "run_times": {"this_property": ["r²SCAN single point with independent-particle optics (8 atoms, 576 k-points, 112 bands, k·p interpolation between the k-points, spin-polarised): 5.1 min on 4 vCPUs (Intel Xeon)."]}}